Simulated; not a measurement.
{"formula": "Mg4ZnO5", "space_group": "C2/m", "property": "point defect", "of": {"defect": "interstitial H"}, "method": {"name": "r²SCAN supercell at one k-point, searched from several starting structures in PBEsol, corrected for its size, and set against HSE06's band edges", "program": "VASP 6.6.1, with our DFT code for the band edges and the permittivity, and pydefect 0.10.1 for the correction", "known_error": "This sort of defect wasn't checked systematically, but donors' levels deeper than 0.1 eV were 0.4 eV from measured ones on average, and anion vacancies' 0.6 eV; formation energies were 0.5 eV off for Schottky and Frenkel pairs, nearly all in halides, and a like calculation of neutral oxygen vacancies was 0.8 eV off."}, "notes": ["Only its likeliest places were calculated, so a lower one may have been missed. Only the nearest neighbours are listed, so longer bonds may be left out. HSE06 often makes so wide a gap too narrow, by a few tenths of an eV or, in the widest, by over 2 eV, so levels may lie further from one edge or both than is given, and one just inside the true gap may be missed. The edges' error also passes into the formation energies of charged states, and of those with a shallow or localised carrier.", "The remaining notes are on the crystal's structure and ground state.", "The gap in r²SCAN is typically 20 to 30% too narrow, by our tests."], "caution": "Some of these results are doubtful; see the notes after them.", "values": {"host_band_gap_eV": 5.4, "stable_charges": null, "transition_levels": [{"charges": "+1/0", "above_valence_band_eV": null, "below_conduction_band_eV": null}, {"charges": "0/-1", "above_valence_band_eV": null, "below_conduction_band_eV": null}], "formation_energy_with_fermi_level_at_valence_band_top_eV": {"+1": -0.78, "0": null, "-1": 8.0}, "formation_energy_with_fermi_level_in_mid_gap_eV": 1.92, "growth_for_these_energies": {"favours_the_defect": "most", "chemical_potentials_from_elements_at_0_K_eV": {"H": -0.71}, "in_equilibrium_with": ["H₂ gas at 1000 K and 1 bar"]}, "unpaired_electrons": {"+1": 0, "0": 1, "-1": 0}}, "structure": {"cell": {"a": 9.89, "b": 2.984, "c": 7.304, "beta": 119.53}, "sites": [["Mg", "4i", 0.2017, 0, 0.7996], ["Mg", "4i", 0.4016, 0, 0.602], ["Zn", "2a", 0, 0, 0], ["O", "2c", 0, 0, 0.5], ["O", "4i", 0.2013, 0, 0.303], ["O", "4i", 0.3974, 0, 0.1022]], "relaxed_in": "r²SCAN", "starting_structure": "a calculated one from the Alexandria database"}, "ground_state": {"method": "r²SCAN", "program": "our DFT code", "energy_above_hull_meV_per_atom": 18, "magnetic_order": "none"}, "notes_on_the_results": {"notes": ["Charges from +1 to −1 were calculated, in a supercell of 100 atoms whose images lie 9.9 Å apart. There, at one mean-value k-point, away from Γ, VASP relaxed a range of defect structures with PBEsol, and then, with r²SCAN, the best at each charge that the defect held. A relaxation stops, often at its first step in the second functional, once it is predicted to gain under 4 meV more in the first or 8 meV in the second, and that gain is counted. One that runs out of steps may have up to 50 meV left. The size correction (after Kumagai and Oba) uses a static permittivity of 11.5 to 12.3 by axis.", "Aligned by the mean electrostatic potential, HSE06's valence-band top lies 0.93 eV below r²SCAN's, and its conduction-band bottom 0.14 eV above r²SCAN's, whose gap is 4.33 eV with the supercell's settings. Unless it is said below, a deep level stays put while those edges move, so its depth changes by that edge's shift.", "The charges' crossing (+1/−1) lies 4.39 eV above the valence-band top.", "At a charge of +1, it has 1 O at 0.96 Å. At a charge of −1, it has 2 Zn at 1.65 Å and 2 Mg at 1.94 Å. At a charge of 0 the defect has the localised electron. 26% of its orbital is on one Zn, with 47% in all on four O and 12% on one H nearby. The Zn's 5 bonds to O, of 1.96 to 2.18 Å, change by between −0.01 and +0.13 Å. Another bond of 0.96 Å, between one H and one O, lengthens by 0.22 Å.", "The following capture's numbers are only for information, and aren't settled, since the energy of one of its two charges isn't. At a charge of 0 the defect can capture a hole from the valence-band top, which frees 4.13 eV. The atoms then move, and give 2.08 eV to phonons, so the emission peaks at 2.05 eV. Of that relaxation, 0.44 eV is the correction for the cell's size, mostly for the ions' polarisation beyond it. The motion and its forces are only those within the cell. By the forces that set off that motion, the phonons' mean energy is 172 meV, and so the Huang–Rhys factor is 12. That makes the band 1.41 eV wide at half its height in the cold, and 1.41 eV at 300 K. The two states' parabolas cross 0.51 eV up, which is the classical barrier to capture without light. Any error in HSE06's gap passes into these energies.", "The best structure at a charge of +1 came from the search for a trapped electron, one of whose distortions stays when the electron is taken out. That search was then made again. Each of those new best structures, as PBEsol had it, was also relaxed at the charges beside its own, which gave no clearly lower state in which the defect holds its charge. Such a structure was kept in place of the first search's only if r²SCAN put it over 0.05 eV lower, both with and without the size correction and the band edges' moves. As a check on the capture, its final charge was relaxed in r²SCAN from the initial charge's structure. It ended level with the state that is counted.", "At a charge of 0 the electron is loosely trapped. In our tests such ones came out up to 1.1 eV deeper than in HSE06, so that charge's energy and levels aren't settled.", "These numbers aren't settled, and are only for information. The charges that came out stable are +1, 0 and −1. With the Fermi level at the valence-band top, the formation energy came out at 3.36 eV at a charge of 0. A localised carrier's energy is from an orbital of the distorted cell without it, and moves with its band edge from r²SCAN to HSE06. Counted from the valence-band top, the runs put the level (+1/0) at 4.13 eV and the level (0/−1) at 4.64 eV.", "H₂ is taken as no richer than at 1000 K and 1 bar, and all else is at 0 K. Steam and hydrogen's other gaseous compounds are counted only as solids at 0 K, so in a crystal that hydrogen reduces easily the true formation energy is higher. With the Fermi level less than 0.78 eV above the valence-band top its energy is below zero, so it would form until it had pushed the Fermi level back."]}, "run_times": {"this_property": ["Our DFT code, r²SCAN single point (10 atoms, 108 k-points): 5 s on 4 vCPUs (Intel Xeon 6975P-C).", "Our DFT code, HSE06 single point with band energies (10 atoms, 81 k-points, bands at 4 k-points): 25 s on 16 vCPUs (AMD EPYC).", "Our DFT code, r²SCAN single point with band energies (10 atoms, 225 k-points, bands at 4 k-points): 6 s on 4 vCPUs (AMD EPYC 9R45).", "Our DFT code, r²SCAN DFPT Γ-point phonons, permittivity and Born charges with their ground state (10 atoms, 108 k-points, further k-points of its own for the field's response): 68 s on 4 vCPUs (Intel Xeon Platinum 8488C).", "pydefect, finite-size charge corrections, 27 runs: 2 to 6 s each on 4 vCPUs (AMD EPYC), summing to 86 s.", "Its runs, timed or not, include those on the perfect crystal, and any on an element, but not those behind its hull of competing phases."]}}